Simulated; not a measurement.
{"formula": "Sc2ZrAl5", "space_group": "I4/mmm", "property": "plasma frequency and Fermi velocity", "method": {"name": "r²SCAN", "program": "The DFT code and BoltzTraP2 26.3.1", "known_error": "In our tests on 28 metals, its plasma frequencies missed the measured ones by 13% in the median and were mostly too high, most of all in the magnets Fe and FeSn, at 1.7 and 2.6 times the measured."}, "notes": ["BoltzTraP2 interpolated the bands from 157 irreducible k-points. The sums over the Fermi surface are at 300 K, without spin–orbit coupling. The plasma frequency is Drude's, unscreened. All electrons are taken to have one mean free path λ, which isn't calculated. Correlations that make electrons heavier are left out.", "These are the figures of the magnetic order that is given, and can change much with that order."], "caution": "The crystal's structure or ground state is in some doubt; see the notes after the results.", "structure": {"cell": {"a": 4.104, "c": 17.201}, "sites": [["Sc", "4e", 0, 0, 0.2392], ["Zr", "2a", 0, 0, 0], ["Al", "2b", 0, 0, 0.5], ["Al", "8g", 0, 0.5, 0.1228]], "relaxed_in": "r²SCAN", "starting_structure": "a calculated one from the Alexandria database"}, "values": {"plasma_frequency_eV": 3.55, "rms_fermi_velocity_1e5_m_per_s": 4.88, "resistivity_times_mean_free_path_1e-16_ohm_m2": 20.6, "lowest_plasma_frequency_eV": 2.58, "highest_plasma_frequency_eV": 3.95, "resistivity_times_mean_free_path_along_best_axis_1e-16_ohm_m2": 17.5, "resistivity_times_mean_free_path_along_worst_axis_1e-16_ohm_m2": 31.7, "spin_polarisation_of_current_percent": -8}, "ground_state": {"method": "r²SCAN", "program": "dft", "energy_above_hull_meV_per_atom": 54, "magnetic_order": "ferromagnetic", "kind_of_order_is_decided_in_this_method": false}, "notes_on_the_results": {"notes": ["The plasma frequency is 3.95 eV in the ab plane and 2.58 along c, with a root mean square of 3.55.", "The resistivity times λ is 17.5 × 10⁻¹⁶ Ω m² in the ab plane and 31.7 along c, with a harmonic mean of 20.6.", "The mean plasma frequency is 2.41 eV for the majority spin and 2.61 eV for the minority spin, which add in squares. In these sums the two spins have 0.22 and 0.15 states per eV and atom, with root-mean-square velocities of 4.25 and 5.70 × 10⁵ m/s. With one relaxation time, the current's spin polarisation is 8%, in favour of the minority spin.", "The remaining notes are on the crystal's structure and ground state.", "The magnetic order is undecided, since the lowest states are too close to rank with confidence. DFT often gives a metal weak moments that the real one lacks, so this one's may not be real."]}, "run_times": {"this_property": ["r²SCAN single point with band energies, 3 runs (8 atoms, 576 k-points, spin-polarised): from 9 s (bands at 60 k-points) to 15 s (bands at 320 k-points) on 16 vCPUs (AMD EPYC), summing to 34 s.", "BoltzTraP2, band interpolation and Boltzmann transport, 2 runs (8 atoms, 9 bands): 6 s (60 irreducible k-points) and 8 s (157 irreducible k-points) on 4 vCPUs (AMD EPYC).", "Together these used 10 vCPU-minutes."]}}